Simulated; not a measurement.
{"formula": "Mg5Zr", "space_group": "P4/mmm", "property": "optical response and colour of a metal", "method": {"name": "r²SCAN", "program": "dft", "known_error": "In our tests on 21 metals, its reflectance near 633 nm missed the measured one by 4 percentage points in the median, but by 19 to 28 in copper, TiN and AuAl₂, and in an earlier test by 38 in VN."}, "notes": ["The spectrum is that of independent particles, without local fields or spin–orbit coupling. The free electrons' damping isn't calculated, but taken as 0.1 eV. The transitions between bands are smeared by 0.1 eV, and their lifetimes, which would smooth peaks and dips, are left out.", "A reflectance is a flat surface's at normal incidence, and the colour is that of its mirror reflection in daylight. They and ε are means over polarisations. The film is free-standing and has that mean ε, and the sunlight is AM1.5G. The sphere is far smaller than the wavelength, and a value for a range is a mean over photon energy.", "The lowest plasmon is taken as the first energy at which ε₁ rises through zero with an ε₂ under 2, or under 5 if that zero is sharp. The strongest peak of energy loss can lie far higher. Over 8 eV ε₁ often grazes zero, so the plasmon can be many eV wide, and another zero could have counted. Its energy hasn't been tested against measurement."], "values": {"unscreened_plasma_energy_of_free_electrons_eV": 4.77, "least_unscreened_plasma_energy_over_polarisations_eV": 3.68, "polarisation_of_plasmon_and_onset": "across c", "lowest_plasmon_eV": 12.27, "interband_onset_eV": null, "reflectance_percent": {"450 nm": 79, "550 nm": 80, "633 nm": 78, "650 nm": 78}, "permittivity_at_633_nm": {"ε1": -28, "ε2": 30}, "interband_ε2": {"0.5 eV": 38, "0.75 eV": 48, "1 eV": 71, "1.25 eV": 66, "1.5 eV": 41, "2 eV": 27, "3 eV": 7.1, "5 eV": 1.8}, "plasmonic_quality_−ε1/ε2_at_633_nm": 0.94, "colour_CIELAB": {"L*": 92, "a*": -1, "b*": 1, "C*": 1}, "sunlight_absorbed_by_an_opaque_piece_percent": 24, "daylight_through_a_10_nm_film_percent": 16, "width_of_hyperbolic_range_eV": 0.0, "absorption_of_a_small_sphere_in_water_um2_per_um3": {"400 to 700 nm": 9.0, "700 to 1350 nm": 2.6}, "mean_interband_ε2_from_800_to_2500_nm": 55}, "structure": {"cell": {"a": 3.223, "c": 12.884}, "sites": [["Mg", "1a", 0, 0, 0], ["Mg", "2g", 0, 0, 0.3315], ["Mg", "2h", 0.5, 0.5, 0.165], ["Zr", "1d", 0.5, 0.5, 0.5]], "relaxed_in": "r²SCAN", "starting_structure": "a calculated one from the Alexandria database"}, "ground_state": {"method": "r²SCAN", "program": "dft", "energy_above_hull_meV_per_atom": 18, "magnetic_order": "none"}, "notes_on_the_results": {"notes": ["The free electrons' plasma energy is 4.77 eV (5.2 across c and 3.7 along c). The plasmon is given for light polarised across c, where the crystal conducts best. That polarisation's ε₁ first rises through zero at 0.80 eV, but with an ε₂ of 53 that is too damped to count as a plasmon. The lowest zero that is sharp, or has little loss, is the plasmon at 12.27 eV.", "Up to 8 eV, the mean ε₂ of the transitions between bands has local peaks of 76 at 1.1 eV and 1.3 at 7.0 eV. For light polarised across c, the ε₂ of the transitions between bands is already over 1 at 0.3 eV, the lowest energy that is looked at, so no onset is given. A clear window, in which it stays under 1 just above the plasmon, is looked for only where the plasmon lies under 5 eV.", "The absorption of a small sphere of it in water has no strong, clear peak between 0.5 and 5 eV, but rises to 308 μm² per μm³ by 5 eV. The sphere's plasmon needs ε₁ near −3.5 and a small ε₂.", "From 0.46 eV to 0.79 eV, ε₁ is negative for one polarisation and positive for another, and that is the widest of several such stretches. But to count as hyperbolic it has to be larger in size than ε₂ in both, and no such range is 0.05 eV wide. Within that stretch it comes nearest at 0.59 eV, where ε is −35 + 50i across c and 32 + 44i along c."]}, "run_times": {"this_property": ["r²SCAN single point with independent-particle optics (6 atoms, 484 k-points, 242-point k-mesh for the optics, 76 bands, k·p interpolation between the k-points): 41 s on 4 vCPUs (AMD EPYC)."]}}